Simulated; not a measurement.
{"material": "amorphous SiO₂/largely crystalline HfO₂ with an oxide layer of 50% Ba and 50% La", "family": "dipole layers between amorphous silica and largely crystalline hafnia", "design": {"dopant": "Ba", "codopant": "La", "share": 50}, "added_cations_1e14_per_cm2": {"Ba": 3.63, "La": 3.63}, "method": "Learned potentials made this structure. NEP89 quenched the two films, and PET-MAD relaxed them, and then, with every mass set to 25 u, melted the middle of the stack at 5000 K, held it at 3200 K for 4.5 ps, cooled it to 1400 K in 9 ps and then to 100 K, and relaxed it. r²SCAN at 500 eV (PAW, Γ point, dipole correction) then relaxed it for up to 12 steps, towards 0.12 eV/Å. Atoms tagged 0 stayed where the potentials put them, and those tagged 2 moved as one body. The undoped stacks' and crystalline oxides' values were calculated beforehand in the DFT code, with the same PAW files. A threshold shift is the vacuum step of a blank, which is the same stack with a layer of HfO₂, less this stack's.", "check_against_measurements": "This method missed its check: for six elements, differences between mean shifts were 0.32 V off, where 0.25 was allowed and predicting no change gives 0.44. That supports a large change's direction, and not its size. The other quantities are unchecked. No measured shift was compared for Ba.", "limits": "There is no silicon channel, gate metal or fixed charge, and the layer was put at the interface by hand. The potentials have no explicit long-range electrostatics. PET-MAD's energies favour large dipoles more than r²SCAN's do, so it probably exaggerates differences between layers. The slab's free faces can set its gap. The melt's height is fixed by an assumed volume for each oxide, which the added thickness mostly repeats.", "note": "This is one small glass. Its step scatters from glass to glass by 0.6 to 1.2 V, depending on the layer, so only the mean of many is a prediction. A state's shares are as the DFT code divides it among the atoms, and another division would give other shares.", "zero_of_the_shifts": "The blank only adds HfO₂ to HfO₂, which should shift nothing, yet its vacuum step lies 0.26 ± 0.05 V from that of the stack with no layer, for an unknown cause. So the zero of these shifts is unsure by about that much, and those from the blank were mostly more negative than the measured ones.", "threshold_shift_of_all_cells_V": {"mean": -1.017, "standard_error": 0.071, "cells": 128, "mean_from_the_stack_with_no_layer": -0.752}, "r2SCAN": {"vacuum_step_hafnia_less_silica_eV": 0.699, "slab_gap_eV": 3.259, "highest_filled_state_shares": {"O": 0.95, "Si": 0.0, "Hf": 0.04, "La": 0.0, "Ba": 0.0}, "lowest_empty_state_shares": {"O": 0.69, "Si": 0.24, "Hf": 0.0, "La": 0.01, "Ba": 0.06}, "threshold_shift_V": -2.038, "largest_force_left_eV_per_angstrom": 0.049, "dopants": {"Ba": {"effective_coordination_number": 5.67, "oxygen_bond_angstrom": 2.718, "share_of_its_oxygens_on_Si": 0.73, "share_of_its_oxygens_on_Hf": 0.38}, "La": {"effective_coordination_number": 4.95, "oxygen_bond_angstrom": 2.425, "share_of_its_oxygens_on_Si": 0.55, "share_of_its_oxygens_on_Hf": 0.5}}, "Si_O_Si_bridges": 41, "oxygens_on_one_Si": 14, "O_O_bonds": 0}, "structure_from_the_learned_potentials": {"cell_angstrom": [10.5, 10.5, 30.0], "elements": "O Si O O O O Si O O O Si O O O Si O O Si O Si O Si O O O Si O Si Si O Si Si O O O O Si O O O O O Si O O O O O Si Si Si Si O O O O O O O O Si O O Si Si Si O O Si O Si O Hf O O O Hf Hf Hf O O O Hf Hf O O O Hf Hf O O Hf O O O O Hf O O Hf Hf Hf O O O O O O Hf O Hf O O O O O Hf O Hf Hf O Hf O Hf O O O O O O Hf O Hf O O O O O Hf Hf O O O O O O O La La O Ba La O O Ba O O Ba La O O Ba", "tags": "101011110110010110111010100010111101110000100001001010100100000101101100222222211122122112121111122112221122211121212121212121212211221212111211111111111111111111", "positions_angstrom": [[8.297, 4.263, 15.576], [9.276, 6.598, 8.964], [9.017, 1.662, 12.593], [2.996, 5.014, 5.247], [4.028, 4.193, 12.198], [5.623, 4.87, 14.74], [0.193, 7.838, 13.466], [7.191, 10.433, 11.103], [1.563, 6.036, 6.978], [8.581, 6.397, 10.43], [7.972, 2.871, 12.418], [9.256, 2.443, 7.531], [2.486, 1.594, 8.971], [6.734, 7.317, 15.449], [8.118, 1.306, 7.42], [4.159, 1.041, 13.76], [3.74, 6.764, 11.48], [5.619, 5.34, 8.518], [2.618, 0.592, 11.346], [3.45, 0.672, 10.027], [10.214, 9.275, 12.859], [3.418, 9.474, 7.501], [3.33, 3.835, 15.76], [8.483, 7.932, 8.445], [3.751, 9.085, 12.632], [4.455, 5.193, 5.95], [5.246, 6.572, 5.587], [1.819, 4.564, 6.314], [3.304, 7.543, 12.846], [4.248, 5.209, 7.608], [3.861, 10.008, 14.041], [1.233, 4.071, 10.299], [0.147, 7.919, 15.073], [0.245, 5.24, 10.855], [0.328, 7.123, 8.91], [8.6, 4.361, 12.198], [5.743, 7.86, 14.352], [1.29, 2.967, 11.444], [0.644, 3.569, 8.818], [4.739, 2.2, 7.664], [10.146, 8.079, 6.536], [4.772, 8.794, 6.925], [9.411, 5.633, 11.665], [6.522, 4.073, 7.999], [7.016, 1.912, 6.386], [3.622, 9.763, 9.104], [6.17, 6.789, 8.046], [5.0, 1.151, 10.204], [5.922, 2.996, 6.908], [5.887, 7.631, 6.672], [6.631, 1.23, 10.331], [8.675, 8.676, 7.02], [7.011, 2.825, 13.736], [8.685, 10.321, 7.069], [7.046, 2.6, 11.091], [0.257, 4.085, 6.211], [2.465, 3.141, 6.835], [9.721, 6.67, 12.84], [2.119, 8.528, 7.354], [7.323, 1.287, 8.835], [10.026, 3.853, 7.664], [3.101, 0.407, 6.768], [5.366, 3.873, 5.648], [3.896, 5.192, 10.993], [0.922, 7.451, 7.417], [6.893, 3.867, 15.022], [2.675, 4.788, 10.001], [9.201, 5.213, 8.065], [4.824, 4.361, 16.115], [5.282, 5.369, 10.077], [3.167, 1.871, 7.516], [7.318, 8.254, 6.182], [9.798, 2.343, 23.224], [8.444, 9.346, 24.684], [3.193, 5.842, 24.694], [8.443, 5.842, 24.686], [9.811, 5.841, 23.217], [7.142, 4.09, 24.323], [9.811, 9.344, 23.215], [4.422, 5.797, 20.925], [4.021, 2.304, 21.093], [4.414, 0.517, 19.056], [1.896, 7.592, 24.324], [7.148, 7.593, 24.315], [9.608, 5.795, 21.105], [8.385, 0.606, 22.734], [5.994, 2.344, 24.752], [5.482, 2.352, 19.554], [0.339, 9.698, 19.306], [3.135, 4.085, 22.743], [0.875, 1.53, 16.025], [1.889, 0.594, 24.331], [6.866, 0.992, 18.983], [9.64, 9.398, 21.071], [9.842, 7.542, 19.076], [6.499, 4.053, 19.113], [0.613, 10.114, 15.658], [0.741, 2.343, 24.753], [5.664, 4.09, 22.939], [2.931, 4.244, 20.608], [0.199, 5.476, 19.263], [4.559, 5.843, 23.221], [0.415, 4.09, 22.941], [6.003, 5.848, 24.744], [1.942, 9.09, 20.448], [9.172, 4.228, 18.955], [3.148, 7.595, 22.74], [5.663, 0.597, 22.939], [4.547, 2.344, 23.23], [5.965, 3.125, 16.291], [3.089, 0.398, 20.572], [4.477, 7.768, 18.972], [6.004, 9.341, 24.745], [1.077, 5.19, 17.504], [5.674, 7.594, 22.927], [7.176, 9.323, 20.456], [7.142, 0.595, 24.322], [3.831, 3.607, 18.947], [4.558, 9.344, 23.223], [5.954, 9.496, 18.869], [3.185, 2.346, 24.712], [8.352, 7.564, 20.53], [8.386, 4.084, 22.735], [8.094, 4.066, 20.634], [0.752, 5.846, 24.748], [1.237, 3.73, 19.839], [3.192, 9.346, 24.695], [9.385, 2.365, 21.128], [0.415, 0.597, 22.94], [3.134, 0.606, 22.744], [3.3, 7.639, 20.624], [7.101, 7.364, 18.739], [1.89, 4.09, 24.33], [8.435, 2.344, 24.703], [0.815, 9.231, 17.389], [0.426, 7.593, 22.931], [7.094, 5.922, 20.758], [8.398, 7.595, 22.73], [8.237, 0.731, 20.598], [5.727, 5.956, 19.139], [6.568, 8.159, 12.978], [0.751, 9.34, 24.746], [1.997, 6.146, 20.18], [4.85, 5.515, 17.26], [2.486, 9.709, 14.857], [6.836, 2.388, 21.044], [9.408, 0.489, 18.969], [8.416, 7.944, 16.763], [2.86, 2.726, 13.375], [6.918, 9.523, 17.233], [2.507, 7.003, 16.499], [1.892, 2.925, 17.625], [4.39, 9.358, 21.147], [1.609, 0.863, 19.344], [0.174, 0.662, 10.9], [4.25, 7.063, 14.103], [9.103, 10.207, 15.457], [8.526, 2.138, 17.13], [7.954, 10.172, 13.506], [1.735, 7.329, 13.098], [5.173, 9.365, 14.799], [5.973, 8.254, 10.589]]}, "structure_after_r2SCAN": {"cell_angstrom": [10.5, 10.5, 30.0], "elements": "O Si O O O O Si O O O Si O O O Si O O Si O Si O Si O O O Si O Si Si O Si Si O O O O Si O O O O O Si O O O O O Si Si Si Si O O O O O O O O Si O O Si Si Si O O Si O Si O Hf O O O Hf Hf Hf O O O Hf Hf O O O Hf Hf O O Hf O O O O Hf O O Hf Hf Hf O O O O O O Hf O Hf O O O O O Hf O Hf Hf O Hf O Hf O O O O O O Hf O Hf O O O O O Hf Hf O O O O O O O La La O Ba La O O Ba O O Ba La O O Ba", "tags": "101011110110010110111010100010111101110000100001001010100100000101101100222222211122122112121111122112221122211121212121212121212211221212111211111111111111111111", "positions_angstrom": [[8.45, 4.124, 15.333], [9.276, 6.598, 8.964], [9.038, 1.668, 12.431], [2.996, 5.014, 5.247], [3.966, 4.167, 12.221], [5.802, 4.898, 14.59], [0.279, 7.862, 13.342], [7.14, 10.46, 11.094], [1.563, 6.036, 6.978], [8.592, 6.409, 10.426], [7.981, 2.87, 12.324], [9.256, 2.443, 7.531], [2.486, 1.594, 8.971], [6.897, 7.356, 15.352], [8.118, 1.306, 7.42], [4.263, 1.056, 13.607], [3.8, 6.732, 11.426], [5.619, 5.34, 8.518], [2.577, 0.523, 11.328], [3.434, 0.663, 10.034], [10.292, 9.277, 12.705], [3.418, 9.474, 7.501], [3.468, 3.888, 15.596], [8.483, 7.932, 8.445], [3.934, 9.07, 12.459], [4.455, 5.193, 5.95], [5.246, 6.572, 5.587], [1.819, 4.564, 6.314], [3.404, 7.562, 12.769], [4.248, 5.209, 7.608], [4.044, 10.014, 13.861], [1.243, 4.054, 10.3], [0.249, 8.006, 14.946], [0.241, 5.222, 10.824], [0.328, 7.123, 8.91], [8.581, 4.374, 12.17], [5.91, 7.84, 14.227], [1.266, 2.925, 11.408], [0.644, 3.569, 8.818], [4.739, 2.2, 7.664], [10.146, 8.079, 6.536], [4.772, 8.794, 6.925], [9.424, 5.63, 11.653], [6.522, 4.073, 7.999], [7.016, 1.912, 6.386], [3.622, 9.763, 9.104], [6.17, 6.789, 8.046], [4.971, 1.184, 10.182], [5.922, 2.996, 6.908], [5.887, 7.631, 6.672], [6.596, 1.254, 10.317], [8.675, 8.676, 7.02], [7.024, 2.709, 13.635], [8.685, 10.321, 7.069], [7.033, 2.648, 11.006], [0.257, 4.085, 6.211], [2.465, 3.141, 6.835], [9.803, 6.654, 12.817], [2.119, 8.528, 7.354], [7.323, 1.287, 8.835], [10.026, 3.853, 7.664], [3.101, 0.407, 6.768], [5.366, 3.873, 5.648], [3.902, 5.143, 11.003], [0.922, 7.451, 7.417], [6.995, 3.816, 14.876], [2.68, 4.768, 9.986], [9.201, 5.213, 8.065], [4.957, 4.421, 15.95], [5.288, 5.303, 10.068], [3.167, 1.871, 7.516], [7.318, 8.254, 6.182], [9.981, 2.425, 22.966], [8.626, 9.429, 24.426], [3.375, 5.925, 24.436], [8.626, 5.925, 24.428], [9.994, 5.924, 22.959], [7.324, 4.172, 24.065], [9.994, 9.426, 22.957], [4.6, 5.887, 20.666], [4.205, 2.401, 20.83], [4.575, 0.598, 18.799], [2.079, 7.675, 24.066], [7.331, 7.676, 24.057], [9.798, 5.893, 20.836], [8.567, 0.689, 22.476], [6.176, 2.427, 24.494], [5.649, 2.442, 19.292], [0.521, 9.802, 19.084], [3.318, 4.168, 22.485], [1.316, 1.595, 15.45], [2.071, 0.677, 24.073], [7.025, 1.067, 18.77], [9.831, 9.463, 20.815], [10.02, 7.641, 18.787], [6.646, 4.158, 18.885], [0.828, 10.166, 15.381], [0.923, 2.425, 24.496], [5.846, 4.173, 22.681], [3.114, 4.331, 20.347], [0.362, 5.55, 19.013], [4.741, 5.926, 22.964], [0.598, 4.173, 22.683], [6.186, 5.93, 24.486], [2.133, 9.181, 20.183], [9.334, 4.295, 18.697], [3.33, 7.677, 22.482], [5.845, 0.679, 22.681], [4.729, 2.427, 22.973], [6.06, 3.157, 16.173], [3.276, 0.488, 20.324], [4.645, 7.865, 18.708], [6.187, 9.424, 24.487], [1.223, 5.226, 17.246], [5.856, 7.677, 22.67], [7.357, 9.412, 20.231], [7.324, 0.678, 24.065], [3.944, 3.645, 18.67], [4.741, 9.427, 22.965], [6.114, 9.582, 18.654], [3.367, 2.428, 24.454], [8.542, 7.66, 20.29], [8.568, 4.166, 22.477], [8.264, 4.145, 20.384], [0.934, 5.929, 24.49], [1.395, 3.84, 19.637], [3.375, 9.428, 24.438], [9.563, 2.446, 20.86], [0.597, 0.68, 22.682], [3.316, 0.689, 22.487], [3.477, 7.728, 20.376], [7.276, 7.49, 18.519], [2.073, 4.172, 24.072], [8.618, 2.427, 24.445], [1.012, 9.41, 17.153], [0.608, 7.676, 22.673], [7.277, 6.021, 20.521], [8.581, 7.678, 22.472], [8.398, 0.825, 20.367], [5.916, 6.068, 18.926], [6.743, 8.071, 12.85], [0.933, 9.423, 24.489], [2.209, 6.252, 19.811], [4.989, 5.594, 17.067], [2.703, 9.604, 14.682], [7.001, 2.477, 20.79], [9.568, 0.557, 18.723], [8.629, 8.107, 16.604], [2.749, 2.653, 13.448], [7.062, 9.665, 17.0], [2.739, 7.113, 16.466], [1.998, 2.988, 17.41], [4.581, 9.443, 20.876], [1.772, 0.971, 19.125], [0.163, 0.633, 10.786], [4.372, 7.109, 14.027], [9.307, 10.356, 15.273], [8.61, 2.087, 16.909], [7.95, 10.239, 13.455], [1.824, 7.373, 12.978], [5.41, 9.414, 14.564], [5.985, 8.239, 10.564]]}, "run_times": ["melt and quench of 2 cells with the learned potential PET-MAD, 64 runs (162 atoms): 1,986 to 5,332 s each on 4 vCPUs (AMD EPYC, Intel Xeon).", "r²SCAN relaxation, 128 runs (162 atoms): 138 to 1,000 s each on 16 vCPUs (AMD EPYC, Intel Xeon).", "HSE06 single point, 4 runs (162 atoms): 457 to 751 s each on 16 vCPUs (AMD EPYC)."]}